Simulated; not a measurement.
{"formula": "BaMgRu2O8", "space_group": "P-3", "property": "a calculation that gave no result", "of": {"calculation": "magnetocrystalline anisotropy", "settings": {"functional": "r2SCAN", "self-consistent": false}}, "method": {"name": "magnetocrystalline anisotropy, for the crystal as relaxed in r²SCAN", "program": "dft"}, "notes": ["The remaining notes are on the crystal's structure and ground state.", "r²SCAN can choose the wrong magnetic order, or give one to a crystal that really has none."], "caution": "The crystal's structure or ground state is in some doubt; see the notes after the results.", "structure": {"cell": {"a": 5.39, "c": 7.398}, "sites": [["Ba", "1a", 0, 0, 0], ["Mg", "1b", 0, 0, 0.5], ["Ru", "2d", "1/3", "2/3", 0.2697], ["O", "2d", "1/3", "2/3", 0.0304], ["O", "6g", 0.0546, 0.3182, 0.3242]], "relaxed_in": "r²SCAN", "starting_structure": "a calculated one from the Alexandria database"}, "ground_state": {"method": "r²SCAN", "program": "dft", "energy_above_hull_meV_per_atom": 95, "magnetic_order": "antiferromagnetic"}, "notes_on_the_results": {"notes": ["The anisotropy is not settled, since the spins' response to spin–orbit coupling could not be solved in second variation. Self-consistent runs, which don't need that response, weren't made.", "The remaining notes are on the crystal's structure and ground state.", "Without a U, the gap in r²SCAN of a compound with moments on an open d shell can be several times too narrow.", "The ground state leaves out spin–orbit coupling, which is strong on Ru, and can change or remove the moments, and with them the order and any gap."]}, "run_times": {"this_calculation": ["r²SCAN single point with force-theorem magnetic anisotropy, stopped by an error (24 atoms, 36 k-points, spin-polarised): 35 s on 16 vCPUs (AMD EPYC).", "r²SCAN single point (24 atoms, 36 k-points, spin-polarised): 31 s on 4 vCPUs (AMD EPYC).", "pymatgen, Ewald sums of magnetic dipoles: 1 s on 4 vCPUs (AMD EPYC).", "Together these used 11 vCPU-minutes."]}}